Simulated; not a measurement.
{"formula": "LiTl2NpCl6", "space_group": "P2_1/c", "property": "magnetic ordering temperature, exchange couplings and magnons", "method": {"name": "r²SCAN+U (U = 1 eV on Np) fit to collinear orders' energies, with a classical Monte Carlo", "program": "The DFT code and UppASD 6.0.2", "known_error": "Our tests had too few crystals with such spins to give its error."}, "notes": ["These values belong to the calculated collinear order, which may well not be the real one, and another order would have others.", "The couplings are from the energies of collinear orders, with the relaxed crystal held. 13 runs were made, in cells of up to 40 atoms. The k-meshes have 12 to 24 points.", "The Curie–Weiss temperature is much rougher than an ordering temperature, and can have the wrong sign where couplings compete.", "With the same couplings, quantum spins S would have mean-field and Curie–Weiss temperatures (S + 1)/S times as large as these classical ones.", "With a U the couplings and magnons may still be too strong. Classical spins order too low, which can hide that in the temperature.", "The remaining notes are on the crystal's structure and ground state.", "The ground state's moments on neptunium are the spins alone, without the orbital moments that spin–orbit coupling brings. The real moments on neptunium, and their order, may be quite different, or they may vanish.", "With spin–orbit coupling a gap in r²SCAN+U is usually too narrow, so it needn't be nearer the real one than the gap without.", "r²SCAN+U can choose the wrong magnetic order, or give one to a crystal that really has none."], "caution": "Some of these results are doubtful; see the notes after them.", "structure": {"cell": {"a": 7.21, "b": 7.534, "c": 12.608, "beta": 124.51}, "sites": [["Li", "2a", 0, 0, 0], ["Tl", "4e", 0.2341, 0.0612, 0.7512], ["Np", "2d", 0.5, 0, 0.5], ["Cl", "4e", 0.1533, 0.2107, 0.4577], ["Cl", "4e", 0.2577, 0.6972, 0.4639], ["Cl", "4e", 0.3195, 0.0183, 0.2414]], "relaxed_in": "r²SCAN+U (U = 1 eV on Np)", "starting_structure": "a calculated one from the Alexandria database"}, "values": {"curie_temperature_K": null}, "ground_state": {"method": "r²SCAN+U", "program": "dft", "energy_above_hull_meV_per_atom": 39, "magnetic_order": "ferromagnetic", "kind_of_order_is_decided_in_this_method": false}, "notes_on_the_results": {"notes": ["Because of the f moments of Np, none of the figures below is given as a value.", "They are fitted to E = −Σ J e·e over pairs of unit vectors, so a positive J favours parallel spins. There are 4 couplings, out to 7.5 Å, which take in those of longer bonds. The fit misses the energies by 0.00 meV per spin, where those energies span 0.16 meV per spin. The spins are Np 4.0 μB, by the orders' net moments. Spin–orbit coupling is left out, and the functional describes the f moments of Np badly, so what follows may be far from the truth.", "The chief couplings in meV, each with the first atom's number of such neighbours: Np–Np +0.01 (2 at 7.21 Å), +0.02 (4 at 7.34 Å), +0.02 (4 at 7.38 Å), +0.02 (2 at 7.53 Å).", "All of one atom's couplings add up to: Np +0.22 meV.", "In the model this order is stable against every small turn, so no spiral, canting or other order lies lower.", "In a classical Monte Carlo (UppASD) it orders at 0.67 K, against 0.85 K in mean field. The Curie–Weiss temperature is +0.85 K for these classical spins.", "Magnons, by UppASD's linear spin-wave theory without anisotropy: their band is 0.16 meV wide, and the stiffness D of ħω = Dq² is 0.98 meV Å², the geometric mean of three principal values that run from 0.74 to 1.2. That is an exchange stiffness A of 0.01 pJ/m.", "The remaining notes are on the crystal's structure and ground state.", "The magnetic order is undecided, since the lowest states are too close to rank with confidence. The spins lie 7.2 Å or more apart and hardly couple, so they would be paramagnetic at all but the lowest temperatures.", "The gap depends on the order: in r²SCAN+U and on the same k-points, another state, with opposed spins and no net moment, has a gap that is 0.05 eV wider."]}, "run_times": {"this_property": ["r²SCAN+U single point, 13 runs (spin-polarised): from 16 s (20 atoms, 24 k-points) to 2.1 min (40 atoms, 12 k-points) on 16 vCPUs, summing to 14 min.", "UppASD, classical Heisenberg Monte Carlo temperature scan with the model's ground state and spin waves (2 spins and 12 couplings per cell, supercells of some thousands of spins): 24 s on 16 vCPUs (AMD EPYC).", "Together these used 3.9 vCPU-hours."]}}